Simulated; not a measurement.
{"formula": "Sr3CaMg3", "space_group": "Cmmm", "property": "Bader charges", "method": {"name": "r²SCAN, with Bader's analysis of the density", "program": "our DFT code", "known_error": "In our tests on over 100 crystals, our DFT code's and VASP's mean charges of an element differed by 0.01 e in the median, and by about 0.3 e at most, in perchlorates, where our DFT code's match a calculation with all the electrons."}, "notes": ["Sites are numbered by element in the order of the structure's list, and are given only where an element's atoms differ by 0.05 e or more.", "A Bader charge is not an oxidation state: in a salt it's usually smaller, and in an alloy it also counts how the atoms share the space.", "Our own script averages the atoms' charges, and gives any maximum of the density on a bond between two like atoms of a non-metal or metalloid to those atoms.", "Electrons between the atoms, as in an electride, count as an atom's unless the density has a maximum there."], "values": {"mean_charges_e": {"Sr": 1.08, "Ca": 1.04, "Mg": -1.43}, "charges_of_unlike_sites_e": {"Sr1": 1.07, "Sr2": 1.12, "Sr3": 1.06, "Mg1": -1.15, "Mg2": -1.57}, "mean_basin_volumes_Å3": {"Sr": 29.9, "Ca": 23.5, "Mg": 54.5}}, "structure": {"cell": {"a": 11.103, "b": 12.29, "c": 8.11}, "sites": [["Sr", "4g", 0.2722, 0, 0], ["Sr", "4h", 0.2853, 0, 0.5], ["Sr", "4i", 0, 0.2302, 0], ["Ca", "4j", 0, 0.2275, 0.5], ["Mg", "4k", 0, 0, 0.2669], ["Mg", "8m", 0.25, 0.25, 0.2654]], "relaxed_in": "r²SCAN", "starting_structure": "a calculated one from the Alexandria database"}, "ground_state": {"method": "r²SCAN", "program": "our DFT code", "energy_above_hull_meV_per_atom": 93, "magnetic_order": "none"}, "run_times": {"this_property": ["Our DFT code, r²SCAN single point with Bader charges (14 atoms, 150 k-points): 16 s on 16 vCPUs (AMD EPYC)."]}}